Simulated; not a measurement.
{"formula": "CsNdTe2", "space_group": "R-3m", "property": "surface energy and band edges", "of": {"face": "(1 0 -1 4)", "termination": "Te, with CsNd at 0.24 Å beneath it as cut"}, "method": {"name": "r²SCAN+rVV10 on a slab, with HSE06 for the band edges that are marked so", "program": "our DFT code", "known_error": "In our tests on ten faces, ionisation energies were on average 0.4 eV off in HSE06 and 0.8 in r²SCAN, and up to 1.1 and 1.7 too low (MgO), and seven faces' affinities 0.3 and 0.4 eV off on average, and up to 0.9 and 1.2; the surface energy is untested."}, "notes": ["The cut breaks 4.2 Cs–Te (3.79 Å) and 4.2 Nd–Te (3.19 Å) bonds per nm², for the two new faces together.", "The band edges leave out the 4f levels of Nd, which may really lie in the gap and set the ionisation energy or the affinity.", "The slab is bare and stoichiometric. A learned potential (PET-OMat) chose its cut and starting positions, from which r²SCAN+rVV10 relaxed it, with its middle held. A reconstruction may have been missed.", "The remaining notes are on the crystal's structure and ground state.", "Nd is calculated as trivalent, with its 4f electrons held in the core, so their moment and levels are left out. Its PAW file is pslibrary's, regenerated with an added f projector that was set by agreement with VASP.", "The gap in r²SCAN+rVV10 is typically 20 to 30% too narrow, by our tests.", "With spin–orbit coupling a gap in r²SCAN+rVV10 is usually too narrow, so it needn't be nearer the real one than the gap without.", "The ground state's values with spin–orbit coupling are our DFT code's without it, plus the changes that VASP finds in r²SCAN, since our DFT code can't add it with our PAW files that hold 4f electrons in the core."], "caution": "The crystal's structure or ground state is in some doubt; see the notes after the results.", "structure": {"cell": {"a": 4.624, "c": 26.644}, "sites": [["Cs", "3a", 0, 0, 0], ["Nd", "3b", 0, 0, 0.5], ["Te", "6c", 0, 0, 0.2324]], "relaxed_in": "r²SCAN+rVV10", "starting_structure": "a measured one from the Crystallography Open Database", "slab": {"atoms": 28, "thickness_A": 24.0, "surface_cell": {"a": 4.62, "b": 10.36, "gamma": 90.0}}}, "values": {"surface_energy_J_per_m2": 0.36, "ionisation_energy_eV": 4.53, "electron_affinity_eV": 3.03, "ionisation_energy_hse06_eV": 4.71, "electron_affinity_hse06_eV": 2.83, "gap_at_face_eV": 1.5, "tensile_surface_stress_averaged_over_directions_N_per_m": 0.3, "outer_atoms_move_out_from_slab_middle_A": {"Te": 0.02}}, "ground_state": {"method": "r²SCAN+rVV10", "program": "our DFT code", "energy_above_hull_meV_per_atom": 0, "magnetic_order_without_4f_moments": "none"}, "notes_on_the_results": {"notes": ["The values leave out spin–orbit coupling, which takes the crystal's gap from 1.50 to 1.21 eV, and can move both band edges.", "The remaining notes are on the crystal's structure and ground state.", "The ground state's band edges weren't searched for again with spin–orbit coupling, so its gap with that may be too wide."]}, "run_times": {"this_property": ["The learned potential PET-OMat, first guess at the structure, which DFT may not use (4 atoms): 7 s on 4 vCPUs (Intel Xeon).", "The learned potential PET-OMat, screening and relaxations of candidate slabs, 3 runs (at most 128 atoms): from 26 s (1 face) to 2.1 min (13 faces) on 16 vCPUs, summing to 3.4 min.", "Our DFT code, r²SCAN+rVV10 relaxation in a fixed cell, 6 runs (cell with vacuum): from 13 s (16 atoms, 8 k-points, 5 steps) to 45 s (48 atoms, 4 k-points, 7 steps) on 16 vCPUs (AMD EPYC), summing to 2.4 min.", "Our DFT code, r²SCAN+rVV10 single point, 7 runs: from 8 s (4 atoms, 70 k-points) to 40 s (20 atoms, 10 k-points, cell with vacuum) on 4 vCPUs (AMD EPYC), summing to 2.3 min.", "Our DFT code, r²SCAN+rVV10 single point, 5 runs (cell with vacuum): from 10 s (28 atoms, 10 k-points) to 1.8 min (48 atoms, 9 k-points) on 16 vCPUs, summing to 2.9 min.", "Our DFT code, r²SCAN+rVV10 single point with band energies, 3 runs (cell with vacuum): from 28 s (28 atoms, 10 k-points, bands at 18 k-points) to 89 s (48 atoms, 9 k-points, bands at 14 k-points) on 16 vCPUs (AMD EPYC), summing to 2.5 min.", "Our DFT code, r²SCAN+rVV10 single point with band energies, 2 runs (4 atoms, bands at 1 k-point): 6 s (50 k-points) and 6 s (49 k-points) on 4 vCPUs (AMD EPYC).", "Our DFT code, HSE06 single point with band energies (4 atoms, 50 k-points, bands at 1 k-point): 21 s on 16 vCPUs (AMD EPYC).", "Our DFT code, HSE06 single point, 2 runs (6 k-points, cell with vacuum): 6.1 min (16 atoms) and 13 min (20 atoms) on 16 vCPUs (AMD EPYC).", "Our DFT code, HSE06 single point (32 atoms, 4 k-points, cell with vacuum): 20 min on 32 vCPUs (AMD EPYC).", "Together these used 19 vCPU-hours.", "These runs were for 3 cuts of its faces together."]}}